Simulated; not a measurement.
{"formula": "GaTi3N2", "space_group": "P6_3/mmc", "property": "dilute substitutional solute", "of": {"solute": "Si"}, "method": {"name": "r²SCAN supercell, relaxed in a fixed cell and corrected for its strain", "program": "dft", "known_error": "In pure non-magnetic metals, plain r²SCAN missed 22 measured heats of solution by 0.13 eV on average and up to 0.5, 32 changes of volume by 0.6 Å³ and up to 3.8, with transition metals' the worst, and 18 bindings with a vacancy by 0.07 eV and up to 0.2, and all three heats at saturation were 0.3 to 0.7 eV too high; no compound was checked."}, "notes": ["One atom of Si took the place of one of Ga or N or Ti in a supercell of 108 atoms that repeats every 9.0 Å, and the atoms were relaxed in the fixed cell. Each of four unlike sites was calculated.", "An element's sites are numbered in the order in which the structure lists them."], "values": {"replaces": "Ga", "heat_of_solution_from_its_element_eV": -0.76, "chemical_potential_of_the_replaced_atom_for_that_heat_from_its_element_eV": -0.75, "heat_of_solution_at_saturation_eV": 0.25, "change_of_volume_Å3_per_solute_atom": -3.2}, "structure": {"cell": {"a": 2.998, "c": 18.118}, "sites": [["Ga", "2b", 0, 0, 0.25], ["Ti", "2a", 0, 0, 0], ["Ti", "4f", "1/3", "2/3", 0.1308], ["N", "4f", "1/3", "2/3", 0.5687]], "relaxed_in": "r²SCAN", "starting_structure": "a calculated one from the Open Quantum Materials Database"}, "ground_state": {"method": "r²SCAN", "program": "dft", "energy_above_hull_meV_per_atom": 21, "magnetic_order": "none"}, "notes_on_the_results": {"notes": ["Its heat of solution on Ga is −0.76 eV, counted from Si (space group Fd-3m), so dissolving it gives off heat. By these energies the host lies above a mixture of other phases, and so can't grow in equilibrium. The conditions that those would set stand in for its growth, and of them the one that favours the solute most is taken, with a chemical potential, counted from the element at 0 K, of −0.75 eV for Ga, in equilibrium with solid Ti₂GaN from the Materials Project, solid GaTi₄N₃ (structure by analogy) and solid Ti₆N₅ from Alexandria. The heat would be 2.60 eV on N, 2.65 eV on Ti2 and 3.72 eV on Ti1, in the growth that favours each. So those differences needn't be site preferences. The Si prefers the site of Ga to that of N by 3.36 eV where the host is grown poorest in Ga or N, and the site of Ga to that of Ti2 by 2.78 eV where it is poorest in Ti. At saturation the heat on Ga is 0.25 eV, with chemical potentials, counted from the elements at 0 K, of −0.38 eV for Si and −0.12 eV for Ga, in equilibrium with solid Ti₂GaN from the Materials Project, solid GaTi₄N₃ (structure by analogy) and solid TiSi from the Materials Project. That heat depends on how stable solid GaTi₄N₃ really is, for which only a predicted structure was used. The higher the heat at saturation, the less dissolves. The host lies 21 meV per atom above its competing phases of other formulas, and is taken as level with them for the chemical potentials, which is a convention: setting them by the host and some of those phases could move a heat by many times that much.", "With the Si on Ga, relaxing moves the nearest atoms: 6 Ti by 0.04 Å inwards; 6 Ga by 0.02 Å outwards. The Si stays on the site, and as nearest neighbours has 6 Ti at 2.72 Å and 6 Ga at 3.02 Å. By the cell's stress and the host's bulk modulus, each atom of Si would shrink the crystal by 3.2 Å³, or 27% of a mean atom's volume. This state has no moments, and no run started with one on the solute.", "On N the Si would change the volume by +13.6 Å³, and has 6 Ti at 2.23 to 2.35 Å. On Ti2 it would change the volume by −3.1 Å³, and has 3 N at 1.90 Å. On Ti1 it would change the volume by −4.9 Å³, and has 6 N at 1.95 Å.", "No site between the atoms was calculated. Each cell was relaxed again after the Si had been pushed 0.3 Å off its place, so that no symmetry could hold it. That gained no more than 0.02 eV. A lower form may still have been missed. Zero-point motion and the entropy of vibrations are left out."]}, "run_times": {"this_property": ["Choice of a supercell: 2 s on 16 vCPUs (AMD EPYC).", "r²SCAN single point, 3 runs (12 atoms, 1,764 k-points): 14 to 35 s each on 4 vCPUs, summing to 65 s.", "r²SCAN single point, 8 runs (108 atoms): from 1.7 min (18 k-points, spin-polarised) to 6.7 min (196 k-points) on 16 vCPUs (Intel Xeon), summing to 31 min.", "r²SCAN relaxation in a fixed cell, 12 runs (108 atoms, 18 k-points): from 25 s (4 steps) to 5.1 min (6 steps) on 16 vCPUs, summing to 35 min.", "Together these used 18 vCPU-hours.", "Its runs, timed or not, include those on the perfect crystal, but not any shared ones behind its elements' energies and its competing phases."]}}